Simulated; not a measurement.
{"formula": "Bi6SnSe10", "space_group": "R-3m", "property": "infrared spectrum", "method": {"name": "r²SCAN+rVV10, from the harmonic vibrations at Γ and the Born charges, with the response to a field in r²SCAN", "program": "dft", "known_error": "In our tests of r²SCAN on 200 measured infrared and Raman lines of 41 crystals, half of the frequencies were within 1.6% and nine in ten within 7%, soft ones worst, but no intensity was compared with a measurement."}, "notes": ["By symmetry, the optical modes are 8A1g + 8Eg, seen in Raman spectra alone; and 8A2u + 8Eu, seen in infrared spectra alone.", "Only a few kinds of bond are examined in naming a mode's motion, so it may also stretch others.", "The lines are at their harmonic, transverse frequencies. Stability away from Γ wasn't calculated. Intensities are areas, averaged over directions and for a mole of the formula as it's written. A relative one has the largest as 100, and is null where symmetry forbids the line. Brackets give the direction of the field that is absorbed. Only the main shares of the kinetic energy are given.", "The remaining notes are on the crystal's structure and ground state.", "Without spin–orbit coupling, the gap in r²SCAN+rVV10 of a compound of Pb, Bi or Po can be far wider than the real one, as it is in PbTe and Bi₂Te₃.", "With spin–orbit coupling a gap in r²SCAN+rVV10 is usually too narrow, so it needn't be nearer the real one than the gap without."], "caution": "Some of these results are doubtful; see the notes after them.", "values": {"infrared_active_lines": 16, "strongest_line_cm-1": 66, "its_intensity_km_per_mol": 5487, "total_intensity_km_per_mol": 8913, "highest_polar_longitudinal_frequency_cm-1": 181, "lines": [{"frequency_cm-1": 13, "symmetry": "Eu (⊥ c)", "relative_intensity": 0, "raman_active": false, "kinetic_energy": "Bi 60%, Se 29%"}, {"frequency_cm-1": 14, "symmetry": "Eg", "relative_intensity": null, "raman_active": true, "kinetic_energy": "Bi 71%, Se 29%"}, {"frequency_cm-1": 20, "symmetry": "A2u (∥ c)", "relative_intensity": 0, "raman_active": false, "kinetic_energy": "Bi 55%, Se 36%"}, {"frequency_cm-1": 21, "symmetry": "A1g", "relative_intensity": null, "raman_active": true, "kinetic_energy": "Bi 64%, Se 36%"}, {"frequency_cm-1": 29, "symmetry": "Eg", "relative_intensity": null, "raman_active": true, "kinetic_energy": "Bi 80%, Se 20%"}, {"frequency_cm-1": 39, "symmetry": "Eu (⊥ c)", "relative_intensity": 0, "raman_active": false, "kinetic_energy": "Bi 83%, Se 17%"}, {"frequency_cm-1": 40, "symmetry": "Eg", "relative_intensity": null, "raman_active": true, "kinetic_energy": "Bi 84%, Se 16%"}, {"frequency_cm-1": 50, "symmetry": "A1g", "relative_intensity": null, "raman_active": true, "kinetic_energy": "Bi 66%, Se 34%"}, {"frequency_cm-1": 56, "symmetry": "Eu (⊥ c)", "relative_intensity": 0, "raman_active": false, "kinetic_energy": "Sn 63%, Bi 25%"}, {"frequency_cm-1": 66, "symmetry": "Eu (⊥ c)", "relative_intensity": 100, "raman_active": false, "kinetic_energy": "Se 66%, Bi 17%, Sn 17%", "motion": "stretches Bi–Se"}, {"frequency_cm-1": 68, "symmetry": "A2u (∥ c)", "relative_intensity": 0, "raman_active": false, "kinetic_energy": "Bi 67%, Se 33%"}, {"frequency_cm-1": 72, "symmetry": "A1g", "relative_intensity": null, "raman_active": true, "kinetic_energy": "Bi 68%, Se 32%"}, {"frequency_cm-1": 80, "symmetry": "Eu (⊥ c)", "relative_intensity": 40, "raman_active": false, "kinetic_energy": "Se 71%, Bi 28%", "motion": "stretches Bi–Se"}, {"frequency_cm-1": 84, "symmetry": "Eg", "relative_intensity": null, "raman_active": true, "kinetic_energy": "Se 74%, Bi 26%", "motion": "stretches Bi–Se"}, {"frequency_cm-1": 102, "symmetry": "A2u (∥ c)", "relative_intensity": 0, "raman_active": false, "kinetic_energy": "Sn 43%, Se 37%, Bi 19%"}, {"frequency_cm-1": 110, "symmetry": "Eg", "relative_intensity": null, "raman_active": true, "kinetic_energy": "Se 86%", "motion": "stretches Bi–Se"}, {"frequency_cm-1": 132, "symmetry": "Eu (⊥ c)", "relative_intensity": 0, "raman_active": false, "kinetic_energy": "Se 84%, Bi 16%", "motion": "stretches Bi–Se"}, {"frequency_cm-1": 134, "symmetry": "Eg", "relative_intensity": null, "raman_active": true, "kinetic_energy": "Se 91%", "motion": "stretches Bi–Se"}, {"frequency_cm-1": 135, "symmetry": "Eu (⊥ c)", "relative_intensity": 6, "raman_active": false, "kinetic_energy": "Se 92%", "motion": "stretches Bi–Se"}, {"frequency_cm-1": 137, "symmetry": "Eg", "relative_intensity": null, "raman_active": true, "kinetic_energy": "Se 88%", "motion": "stretches Bi–Se"}, {"frequency_cm-1": 138, "symmetry": "Eu (⊥ c)", "relative_intensity": 0, "raman_active": false, "kinetic_energy": "Se 93%", "motion": "stretches Bi–Se"}, {"frequency_cm-1": 139, "symmetry": "Eg", "relative_intensity": null, "raman_active": true, "kinetic_energy": "Se 96%", "motion": "stretches Bi–Se"}, {"frequency_cm-1": 147, "symmetry": "A2u (∥ c)", "relative_intensity": 13, "raman_active": false, "kinetic_energy": "Se 76%", "motion": "stretches Bi–Se"}, {"frequency_cm-1": 152, "symmetry": "A1g", "relative_intensity": null, "raman_active": true, "kinetic_energy": "Se 99%"}, {"frequency_cm-1": 159, "symmetry": "A1g", "relative_intensity": null, "raman_active": true, "kinetic_energy": "Se 100%", "motion": "stretches Bi–Se"}, {"frequency_cm-1": 162, "symmetry": "A2u (∥ c)", "relative_intensity": 1, "raman_active": false, "kinetic_energy": "Se 82%", "motion": "stretches Bi–Se"}, {"frequency_cm-1": 175, "symmetry": "A2u (∥ c)", "relative_intensity": 0, "raman_active": false, "kinetic_energy": "Se 65%, Bi 21%"}, {"frequency_cm-1": 177, "symmetry": "A2u (∥ c)", "relative_intensity": 0, "raman_active": false, "kinetic_energy": "Se 66%, Bi 33%", "motion": "stretches Bi–Se"}, {"frequency_cm-1": 179, "symmetry": "A1g", "relative_intensity": null, "raman_active": true, "kinetic_energy": "Se 65%, Bi 35%", "motion": "stretches Bi–Se"}, {"frequency_cm-1": 180, "symmetry": "A1g", "relative_intensity": null, "raman_active": true, "kinetic_energy": "Se 66%, Bi 34%", "motion": "stretches Bi–Se"}, {"frequency_cm-1": 181, "symmetry": "A2u (∥ c)", "relative_intensity": 0, "raman_active": false, "kinetic_energy": "Se 67%, Bi 33%", "motion": "stretches Bi–Se"}, {"frequency_cm-1": 182, "symmetry": "A1g", "relative_intensity": null, "raman_active": true, "kinetic_energy": "Se 68%, Bi 32%", "motion": "stretches Bi–Se"}]}, "structure": {"cell": {"a": 4.154, "c": 98.286}, "sites": [["Bi", "6c", 0, 0, 0.2359], ["Bi", "6c", 0, 0, 0.2956], ["Bi", "6c", 0, 0, 0.4701], ["Sn", "3a", 0, 0, 0], ["Se", "6c", 0, 0, 0.0534], ["Se", "6c", 0, 0, 0.1171], ["Se", "6c", 0, 0, 0.1808], ["Se", "6c", 0, 0, 0.3512], ["Se", "6c", 0, 0, 0.415]], "relaxed_in": "r²SCAN+rVV10", "starting_structure": "a guess, made by putting other elements into another crystal's structure, and relaxing or resizing it with learned potentials"}, "ground_state": {"method": "r²SCAN+rVV10", "program": "dft", "energy_above_hull_meV_per_atom": 4, "magnetic_order": "none"}, "notes_on_the_results": {"notes": ["The Born charges, as means over directions and each element's atoms, are 5.34 for Bi, 4.43 for Sn and −3.65 for Se. A line's dipole needn't follow from the mean Born charges, since their principal values run from 2.58 to 6.98 for Bi, from 2.76 to 5.27 for Sn and from −5.06 to −0.92 for Se.", "The lowest vibration at Γ, at 13 cm⁻¹, is too near zero to tell whether the crystal would distort.", "Spin–orbit coupling closes the gap in r²SCAN+rVV10, so these values, which leave it out, may be far off."]}, "run_times": {"this_property": ["r²SCAN+rVV10 finite-difference Γ-point phonons with their ground state (17 atoms, 100 k-points): 6.4 min on 16 vCPUs (Intel Xeon).", "r²SCAN DFPT permittivity and Born charges with their ground state (17 atoms, 100 k-points, further k-points of its own for the field's response): 3.9 min on 16 vCPUs (Intel Xeon).", "Together these used 2.8 vCPU-hours."]}}